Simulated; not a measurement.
{"material": "Au₂Bi on Si(110)", "family": "metallic compounds on silicon and germanium", "design": {"semiconductor": "Si", "face": "(110)", "contact": "Au2Bi"}, "name": "Au₂Bi on Si(110)", "semiconductor": "Si", "semiconductor_face": "(110)", "contact": "Au2Bi", "contact_structure": "relaxed from COD 9013900", "contact_space_group": "Fd-3m", "spin": "none, so any magnetic order is left out", "terminating_element": null, "segregated_element": null, "method": "Periodic cells of alternating semiconductor and contact, each with two interfaces and its own orientation of the contact, which takes the strain. The learned potential PET-MAD chose each cell's endings and arrangement. Our DFT code then relaxed all but the semiconductor's middle in r²SCAN (PAW, 480 eV). A barrier joins r²SCAN's Fermi level to the bulk's HSE06 band edges through the electrostatic potential in that middle, with spin–orbit coupling in the valence edge. It and the interface energy are means of the cell's two interfaces. The interface energy is against the bulk semiconductor and the strained contact, whose strain energy is the learned potential's, at the chemical potentials given, which are in the middle of any range that is left free, and against the pure element for any added atoms. That with no reservoir has each cell at the potentials that favour it least, of those that the two crystals allow. A relaxation has settled once its forces are under 0.12 eV/Å and the next step promises under 0.03 eV, or once they are under 0.35 eV/Å and two steps have gained under 0.03 eV.", "check_against_measurements": {"summary": "This method failed its comparison with measurements on such contacts. Against published barriers of 12 compound contacts on Si and Ge, half of them sputtered nitrides and most with one reading, it was 0.30 eV off (root mean square). The difference between two contacts was 0.36 eV off, which is worse than the 0.26 eV of predicting none, and had the right sign in only 7 of 18 pairs that differ by 0.2 eV or more. Three of the nitrides, including the worst miss, had an amorphous layer at the interface, which the calculation lacks, but it fails without them too. SiGe and interface energies are unchecked. So these values are this method's, and aren't known to be a real contact's.", "properties": {}}, "notes": ["every interface is clean and at 0 K; the search lets the outer 3 to 4 Å of each crystal mix, which for a reactive metal can take up most or all of the contact, as that may be only 11 Å thick", "the search is short and can miss the lowest arrangement, and the barriers have no image lowering or band bending", "the k-mesh is shifted to leave out the zone's centre, so states at a band's very edge aren't sampled; a negative barrier means that the Fermi level lies in the band, and its size is rough", "VASP supplied the band edges' small steps from the k-mesh to the true extrema, and the spin–orbit shift"], "electron_barrier_eV": 0.78, "hole_barrier_eV": 0.34, "hse06_band_gap_eV": 1.12, "interface_energy_J_per_m2": 0.46, "interface_energy_with_no_reservoir_J_per_m2": 0.46, "values_are": "means over the cells", "cells_without_a_result": 0, "barrier_standard_error_eV": 0.08, "barrier_standard_error_is": "from the 0.14 eV by which such a contact's cells usually scatter", "chemical_potentials_against_the_elements_eV": {"Si": 0.0, "Au": 0.02, "Bi": 0.02}, "cells": [{"contact_face": "(111)", "contact_strains_percent": [-2.2, -4.2], "area_angstrom2": 104.6, "formula": "Au61Bi24Si140", "electron_barrier_eV": 0.74, "hole_barrier_eV": 0.38, "interface_energy_J_per_m2": 0.39, "k_mesh": [6, 2, 1], "largest_force_eV_per_angstrom": 0.06, "relaxation_settled": true, "thickest_mixed_layer_angstrom": 0.0, "contact_atoms": 85, "contact_atoms_over_3.6_angstrom_from_the_semiconductors": 60, "structure_from_the_learned_potential": {"lattice_angstrom": [[0.0, 5.44, 0.0], [-19.232, 0.0, 0.0], [-8.772, 2.573, 44.199]], "species": ["Bi", "Bi", "Bi", "Bi", "Au", "Au", "Au", "Au", "Bi", "Bi", "Bi", "Bi", "Au", "Au", "Au", "Au", "Au", "Au", "Au", "Au", "Au", "Au", "Au", "Au", "Si", "Si", "Si", "Si", "Si", "Si", "Si", "Si", "Si", "Si", "Si", "Si", "Si", "Si", "Si", "Si", "Si", "Si", "Si", "Si", "Si", "Si", "Si", "Si", "Si", "Si", "Si", "Si", "Si", "Si", "Si", "Si", "Si", "Si", "Si", "Si", "Si", "Si", "Si", "Si", "Si", "Si", "Si", "Si", "Si", "Si", "Si", "Si", "Si", "Si", "Si", "Si", "Si", "Si", "Si", "Si", "Si", "Si", "Si", "Si", "Si", "Si", "Si", "Si", "Si", "Si", "Si", "Si", "Si", "Si", "Si", "Si", "Si", "Si", "Si", "Si", "Si", "Si", "Si", "Si", "Si", "Si", "Si", "Si", "Si", "Si", "Si", "Si", "Si", "Si", "Si", "Si", "Si", "Si", "Si", "Si", "Si", "Si", "Si", "Si", "Si", "Si", "Si", "Si", "Si", "Si", "Si", "Si", "Si", "Si", "Si", "Si", "Si", "Si", "Si", "Si", "Si", "Si", "Si", "Si", "Si", "Si", "Si", "Si", "Si", "Si", "Si", "Si", "Si", "Si", "Si", "Si", "Si", "Si", "Si", "Si", "Si", "Si", "Si", "Si", "Au", "Au", "Au", "Au", "Au", "Au", "Au", "Au", "Au", "Au", "Au", "Au", "Au", "Bi", "Bi", "Bi", "Bi", "Au", "Au", "Au", "Au", "Bi", "Bi", "Bi", "Bi", "Au", "Au", "Au", "Au", "Au", "Au", "Au", "Au", "Au", "Au", "Au", "Au", "Bi", "Bi", "Bi", "Bi", "Au", "Au", "Au", "Au", "Bi", "Bi", "Bi", "Bi", "Au", "Au", "Au", "Au", "Au", "Au", "Au", "Au", "Au", "Au", "Au", "Au"], "cartesian_positions_angstrom": [[-9.13, 3.842, -18.585], [-18.694, 3.007, -18.488], [-13.981, 0.593, -18.872], [-4.378, 0.812, -18.768], [-0.928, 0.353, -18.274], [-10.648, 0.996, -18.282], [-15.504, 3.059, -17.996], [-5.964, 3.79, -18.044], [-2.7, 3.53, -17.682], [-12.334, 3.343, -17.695], [-17.014, 0.272, -17.218], [-7.485, 1.161, -17.268], [-4.785, 5.175, -15.822], [-14.371, 1.635, -15.816], [-0.161, 4.516, -15.708], [-9.794, 2.356, -15.707], [-1.172, 1.663, -15.852], [-10.841, 5.215, -15.851], [-5.489, 2.449, -15.568], [-15.091, 4.361, -15.516], [-17.343, 2.66, -15.567], [-7.721, 4.189, -15.62], [-12.464, 3.347, -14.696], [-2.861, 3.474, -14.691], [-19.229, 0.082, -13.538], [-9.614, 1.305, -13.554], [-17.309, 1.447, -13.517], [-7.695, 5.379, -13.551], [-5.75, 1.276, -13.506], [-15.362, 0.116, -13.475], [-3.779, 5.406, -13.442], [-13.39, 1.427, -13.426], [-1.947, 1.452, -13.454], [-11.564, 5.378, -13.445], [-0.0, 4.14, -11.596], [-9.611, 2.684, -11.606], [-5.75, 2.692, -11.59], [-17.302, 2.785, -11.583], [-15.363, 4.132, -11.57], [-7.683, 4.045, -11.606], [-13.456, 2.756, -11.487], [-3.843, 4.071, -11.503], [-1.902, 2.758, -11.502], [-11.511, 4.062, -11.501], [-17.299, 1.405, -9.648], [-19.212, 0.024, -9.639], [-7.684, 5.412, -9.66], [-9.592, 1.357, -9.649], [-5.774, 1.357, -9.642], [-15.387, 0.024, -9.625], [-3.846, 5.453, -9.598], [-13.456, 1.364, -9.593], [-1.908, 1.364, -9.605], [-11.519, 5.452, -9.602], [-9.604, 2.716, -7.713], [-5.77, 2.713, -7.706], [-19.222, 4.096, -7.709], [-15.384, 4.097, -7.699], [-17.304, 2.731, -7.7], [-7.686, 4.081, -7.71], [-13.459, 2.734, -7.684], [-3.845, 4.078, -7.688], [-1.914, 2.728, -7.689], [-11.526, 4.083, -7.688], [-13.458, 1.365, -5.769], [-9.609, 1.364, -5.778], [-5.769, 1.361, -5.774], [-1.92, 1.362, -5.769], [-17.307, 1.366, -5.775], [-11.533, 0.005, -5.766], [-7.691, -0.003, -5.777], [-3.847, 0.001, -5.768], [0.003, 0.004, -5.773], [-15.384, 0.007, -5.768], [-11.539, 4.08, -3.846], [-7.693, 4.08, -3.846], [-3.846, 4.08, -3.846], [0.0, 4.08, -3.846], [-15.386, 4.08, -3.846], [-9.616, 2.72, -3.846], [-5.77, 2.72, -3.846], [-1.923, 2.72, -3.846], [-17.309, 2.72, -3.846], [-13.462, 2.72, -3.846], [-9.616, 1.36, -1.923], [-5.77, 1.36, -1.923], [-1.923, 1.36, -1.923], [-17.309, 1.36, -1.923], [-13.462, 1.36, -1.923], [-7.693, 0.0, -1.923], [-3.846, 0.0, -1.923], [-19.232, 0.0, -1.923], [-15.386, 0.0, -1.923], [-11.539, 0.0, -1.923], [-7.693, 4.08, 0.0], [-3.846, 4.08, 0.0], [0.0, 4.08, 0.0], [-15.386, 4.08, 0.0], [-11.539, 4.08, 0.0], [-5.77, 2.72, 0.0], [-1.923, 2.72, 0.0], [-17.309, 2.72, 0.0], [-13.462, 2.72, 0.0], [-9.616, 2.72, 0.0], [-5.77, 1.36, 1.923], [-1.923, 1.36, 1.923], [-17.309, 1.36, 1.923], [-13.462, 1.36, 1.923], [-9.616, 1.36, 1.923], [-3.846, 0.0, 1.923], [-19.232, 0.0, 1.923], [-15.386, 0.0, 1.923], [-11.539, 0.0, 1.923], [-7.693, 0.0, 1.923], [-3.846, 4.08, 3.846], [0.0, 4.08, 3.846], [-15.386, 4.08, 3.846], [-11.539, 4.08, 3.846], [-7.693, 4.08, 3.846], [-1.923, 2.72, 3.846], [-17.309, 2.72, 3.846], [-13.462, 2.72, 3.846], [-9.616, 2.72, 3.846], [-5.77, 2.72, 3.846], [-1.927, 1.353, 5.764], [-17.31, 1.356, 5.777], [-13.468, 1.362, 5.771], [-9.617, 1.358, 5.776], [-5.774, 1.361, 5.775], [-0.001, -0.009, 5.773], [-15.391, -0.003, 5.778], [-11.542, 0.002, 5.765], [-7.697, -0.004, 5.776], [-3.853, -0.002, 5.778], [-11.531, 4.074, 7.68], [-13.479, 2.735, 7.688], [-19.226, 4.052, 7.687], [-1.943, 2.715, 7.682], [-7.705, 4.078, 7.705], [-3.859, 4.078, 7.708], [-5.775, 2.718, 7.705], [-15.404, 4.087, 7.714], [-17.302, 2.698, 7.717], [-9.617, 2.71, 7.709], [-13.486, 1.32, 9.571], [-19.223, 0.012, 9.579], [-11.534, 0.028, 9.58], [-1.945, 1.307, 9.577], [-7.706, 0.012, 9.625], [-5.776, 1.341, 9.622], [-15.402, 5.405, 9.679], [-17.313, 1.374, 9.682], [-3.872, 5.388, 9.675], [-9.616, 1.404, 9.681], [-1.893, 2.672, 11.485], [-11.609, 4.125, 11.51], [-13.42, 2.617, 11.521], [-0.057, 4.136, 11.527], [-7.642, 4.171, 11.611], [-3.878, 3.967, 11.604], [-15.367, 4.01, 11.618], [-17.352, 2.742, 11.644], [-5.84, 2.609, 11.614], [-9.624, 2.841, 11.61], [-1.02, 0.699, 12.738], [-12.456, 0.589, 12.828], [-6.723, 0.649, 12.952], [-15.246, 5.367, 13.587], [-17.569, 1.546, 13.707], [-9.411, 1.748, 13.709], [-3.992, 5.014, 13.762], [-14.067, 2.52, 13.951], [-8.733, 4.52, 13.939], [-4.751, 2.241, 13.93], [-1.998, 2.889, 14.08], [-18.684, 4.296, 14.05], [-11.458, 3.738, 14.162], [-11.592, 0.826, 15.716], [-16.318, 3.446, 15.613], [-1.737, 0.365, 15.719], [-6.863, 3.201, 15.729], [-8.629, 0.848, 16.244], [-17.908, 0.6, 16.298], [-3.61, 3.385, 16.3], [-13.172, 3.333, 16.449], [-5.067, 0.551, 16.698], [-14.777, 0.708, 16.984], [-9.972, 3.551, 17.08], [-0.225, 3.076, 17.01], [-16.936, 1.742, 18.889], [-12.43, 5.017, 18.585], [-7.559, 2.094, 18.707], [-2.42, 4.375, 18.78], [-14.679, 3.37, 18.86], [-9.824, 0.546, 19.072], [-5.025, 3.369, 18.776], [-0.248, 0.687, 19.087], [-17.28, 4.457, 18.604], [-12.083, 2.28, 19.016], [-7.372, 4.815, 18.38], [-2.835, 1.643, 18.438], [-14.689, 0.626, 20.532], [-9.782, 3.36, 20.586], [-5.225, 0.64, 20.3], [-0.235, 3.298, 20.554], [-16.273, 3.552, 21.191], [-11.619, 0.46, 21.233], [-6.624, 3.316, 21.119], [-2.224, 0.598, 21.135], [-13.076, 3.349, 21.901], [-8.132, 0.603, 22.058], [-3.548, 3.359, 21.757], [-17.814, 0.611, 21.969], [-15.623, 4.721, 24.016], [-10.796, 2.088, 23.407], [-5.758, 4.462, 23.566], [-1.248, 2.2, 23.41], [-13.108, 0.524, 23.686], [-8.279, 3.284, 23.435], [-3.499, 0.564, 23.668], [-17.915, 3.265, 23.504], [-15.418, 2.008, 23.46], [-10.571, 4.812, 23.775], [-6.07, 1.75, 24.079], [-0.916, 4.927, 23.503]]}, "structure_relaxed_in_r2scan": {"lattice_angstrom": [[0.0, 5.44, 0.0], [-19.232, 0.0, 0.0], [-8.896, 2.556, 44.234]], "species": ["Bi", "Bi", "Bi", "Bi", "Au", "Au", "Au", "Au", "Bi", "Bi", "Bi", "Bi", "Au", "Au", "Au", "Au", "Au", "Au", "Au", "Au", "Au", "Au", "Au", "Au", "Si", "Si", "Si", "Si", "Si", "Si", "Si", "Si", "Si", "Si", "Si", "Si", "Si", "Si", "Si", "Si", "Si", "Si", "Si", "Si", "Si", "Si", "Si", "Si", "Si", "Si", "Si", "Si", "Si", "Si", "Si", "Si", "Si", "Si", "Si", "Si", "Si", "Si", "Si", "Si", "Si", "Si", "Si", "Si", "Si", "Si", "Si", "Si", "Si", "Si", "Si", "Si", "Si", "Si", "Si", "Si", "Si", "Si", "Si", "Si", "Si", "Si", "Si", "Si", "Si", "Si", "Si", "Si", "Si", "Si", "Si", "Si", "Si", "Si", "Si", "Si", "Si", "Si", "Si", "Si", "Si", "Si", "Si", "Si", "Si", "Si", "Si", "Si", "Si", "Si", "Si", "Si", "Si", "Si", "Si", "Si", "Si", "Si", "Si", "Si", "Si", "Si", "Si", "Si", "Si", "Si", "Si", "Si", "Si", "Si", "Si", "Si", "Si", "Si", "Si", "Si", "Si", "Si", "Si", "Si", "Si", "Si", "Si", "Si", "Si", "Si", "Si", "Si", "Si", "Si", "Si", "Si", "Si", "Si", "Si", "Si", "Si", "Si", "Si", "Si", "Au", "Au", "Au", "Au", "Au", "Au", "Au", "Au", "Au", "Au", "Au", "Au", "Au", "Bi", "Bi", "Bi", "Bi", "Au", "Au", "Au", "Au", "Bi", "Bi", "Bi", "Bi", "Au", "Au", "Au", "Au", "Au", "Au", "Au", "Au", "Au", "Au", "Au", "Au", "Bi", "Bi", "Bi", "Bi", "Au", "Au", "Au", "Au", "Bi", "Bi", "Bi", "Bi", "Au", "Au", "Au", "Au", "Au", "Au", "Au", "Au", "Au", "Au", "Au", "Au"], "cartesian_positions_angstrom": [[-9.087, 3.856, -18.716], [-18.681, 2.982, -18.523], [-14.027, 0.496, -18.864], [-4.424, 0.851, -18.828], [-0.853, 0.292, -18.25], [-10.546, 1.003, -18.284], [-15.48, 3.024, -17.951], [-5.99, 3.813, -17.998], [-2.776, 3.562, -17.742], [-12.33, 3.25, -17.69], [-17.051, 0.251, -17.106], [-7.527, 1.166, -17.165], [-4.806, 5.15, -15.798], [-14.366, 1.631, -15.782], [-0.257, 4.549, -15.667], [-9.897, 2.322, -15.67], [-1.139, 1.758, -15.91], [-10.868, 5.155, -15.899], [-5.48, 2.447, -15.528], [-15.075, 4.334, -15.465], [-17.384, 2.702, -15.472], [-7.763, 4.134, -15.52], [-12.485, 3.359, -14.638], [-2.884, 3.452, -14.673], [-19.241, 0.067, -13.487], [-9.629, 1.314, -13.502], [-17.318, 1.41, -13.479], [-7.712, 5.403, -13.512], [-5.755, 1.274, -13.473], [-15.362, 0.102, -13.437], [-3.788, 5.416, -13.456], [-13.4, 1.402, -13.418], [-1.944, 1.431, -13.495], [-11.56, 5.391, -13.46], [-0.002, 4.105, -11.575], [-9.613, 2.706, -11.581], [-5.756, 2.714, -11.582], [-17.305, 2.758, -11.56], [-15.372, 4.1, -11.555], [-7.688, 4.061, -11.581], [-13.45, 2.751, -11.492], [-3.836, 4.067, -11.521], [-1.906, 2.733, -11.524], [-11.516, 4.075, -11.504], [-17.304, 1.38, -9.635], [-19.219, 0.01, -9.636], [-7.683, 5.429, -9.648], [-9.597, 1.362, -9.64], [-5.768, 1.363, -9.642], [-15.385, 0.012, -9.624], [-3.846, 5.45, -9.616], [-13.459, 1.358, -9.599], [-1.91, 1.356, -9.616], [-11.52, 5.458, -9.604], [-9.602, 2.724, -7.71], [-5.77, 2.721, -7.709], [-19.224, 4.084, -7.708], [-15.386, 4.084, -7.699], [-17.305, 2.722, -7.698], [-7.685, 4.088, -7.706], [-13.459, 2.728, -7.687], [-3.846, 4.081, -7.698], [-1.918, 2.726, -7.698], [-11.529, 4.081, -7.693], [-13.459, 1.361, -5.769], [-9.61, 1.365, -5.779], [-5.767, 1.364, -5.778], [-1.92, 1.363, -5.774], [-17.308, 1.361, -5.773], [-11.533, 0.002, -5.771], [-7.689, 0.002, -5.775], [-3.845, 0.001, -5.772], [0.002, -0.001, -5.777], [-15.384, 0.002, -5.772], [-11.539, 4.08, -3.846], [-7.693, 4.08, -3.846], [-3.846, 4.08, -3.846], [0.0, 4.08, -3.846], [-15.386, 4.08, -3.846], [-9.616, 2.72, -3.846], [-5.77, 2.72, -3.846], [-1.923, 2.72, -3.846], [-17.309, 2.72, -3.846], [-13.462, 2.72, -3.846], [-9.616, 1.36, -1.923], [-5.77, 1.36, -1.923], [-1.923, 1.36, -1.923], [-17.309, 1.36, -1.923], [-13.462, 1.36, -1.923], [-7.693, 0.0, -1.923], [-3.846, 0.0, -1.923], [-19.232, 0.0, -1.923], [-15.386, 0.0, -1.923], [-11.539, 0.0, -1.923], [-7.693, 4.08, 0.0], [-3.846, 4.08, 0.0], [0.0, 4.08, 0.0], [-15.386, 4.08, 0.0], [-11.539, 4.08, 0.0], [-5.77, 2.72, 0.0], [-1.923, 2.72, 0.0], [-17.309, 2.72, 0.0], [-13.462, 2.72, 0.0], [-9.616, 2.72, 0.0], [-5.77, 1.36, 1.923], [-1.923, 1.36, 1.923], [-17.309, 1.36, 1.923], [-13.462, 1.36, 1.923], [-9.616, 1.36, 1.923], [-3.846, 0.0, 1.923], [-19.232, 0.0, 1.923], [-15.386, 0.0, 1.923], [-11.539, 0.0, 1.923], [-7.693, 0.0, 1.923], [-3.846, 4.08, 3.846], [0.0, 4.08, 3.846], [-15.386, 4.08, 3.846], [-11.539, 4.08, 3.846], [-7.693, 4.08, 3.846], [-1.923, 2.72, 3.846], [-17.309, 2.72, 3.846], [-13.462, 2.72, 3.846], [-9.616, 2.72, 3.846], [-5.77, 2.72, 3.846], [-1.924, 1.358, 5.766], [-17.309, 1.358, 5.774], [-13.465, 1.364, 5.77], [-9.614, 1.356, 5.776], [-5.772, 1.363, 5.773], [0.001, -0.005, 5.77], [-15.388, 0.002, 5.775], [-11.54, 0.001, 5.768], [-7.692, -0.003, 5.772], [-3.849, 0.006, 5.775], [-11.527, 4.074, 7.688], [-13.476, 2.74, 7.687], [-19.223, 4.06, 7.685], [-1.939, 2.725, 7.684], [-7.701, 4.076, 7.698], [-3.85, 4.091, 7.707], [-5.763, 2.731, 7.694], [-15.402, 4.09, 7.707], [-17.301, 2.706, 7.709], [-9.613, 2.709, 7.71], [-13.482, 1.326, 9.564], [-19.22, 0.02, 9.572], [-11.532, 0.029, 9.587], [-1.931, 1.333, 9.583], [-7.688, 0.017, 9.606], [-5.77, 1.358, 9.608], [-15.404, 5.424, 9.661], [-17.313, 1.383, 9.666], [-3.858, 5.418, 9.664], [-9.604, 1.389, 9.67], [-1.861, 2.684, 11.513], [-11.589, 4.112, 11.517], [-13.412, 2.641, 11.499], [-0.042, 4.152, 11.522], [-7.625, 4.183, 11.581], [-3.851, 3.963, 11.566], [-15.364, 4.007, 11.572], [-17.357, 2.75, 11.619], [-5.828, 2.646, 11.577], [-9.596, 2.859, 11.566], [-1.009, 0.696, 12.733], [-12.42, 0.614, 12.776], [-6.709, 0.695, 12.917], [-15.228, 5.419, 13.492], [-17.582, 1.537, 13.665], [-9.417, 1.757, 13.673], [-3.848, 5.047, 13.712], [-13.998, 2.549, 13.934], [-8.658, 4.538, 13.934], [-4.731, 2.283, 13.874], [-1.974, 2.853, 14.118], [-18.698, 4.298, 14.068], [-11.405, 3.786, 14.129], [-11.606, 0.809, 15.722], [-16.238, 3.462, 15.506], [-1.754, 0.41, 15.835], [-6.853, 3.167, 15.718], [-8.647, 0.855, 16.224], [-17.837, 0.579, 16.272], [-3.638, 3.362, 16.279], [-13.05, 3.358, 16.433], [-5.07, 0.54, 16.736], [-14.763, 0.668, 17.004], [-9.989, 3.517, 17.085], [-0.173, 3.097, 16.953], [-16.937, 1.732, 18.817], [-12.457, 4.968, 18.709], [-7.563, 2.056, 18.78], [-2.4, 4.39, 18.726], [-14.747, 3.408, 18.705], [-9.869, 0.541, 18.915], [-5.038, 3.39, 18.773], [-0.268, 0.73, 19.069], [-17.361, 4.452, 18.689], [-12.151, 2.234, 19.064], [-7.41, 4.777, 18.325], [-2.85, 1.667, 18.482], [-14.719, 0.618, 20.559], [-9.808, 3.35, 20.606], [-5.223, 0.648, 20.264], [-0.325, 3.278, 20.557], [-16.202, 3.444, 21.172], [-11.416, 0.463, 21.254], [-6.646, 3.362, 21.133], [-2.195, 0.568, 21.151], [-13.088, 3.35, 21.924], [-8.02, 0.618, 22.07], [-3.559, 3.361, 21.813], [-17.774, 0.54, 21.969], [-15.704, 4.76, 24.032], [-10.871, 2.103, 23.492], [-5.818, 4.415, 23.647], [-1.349, 2.206, 23.552], [-13.161, 0.486, 23.558], [-8.329, 3.24, 23.494], [-3.532, 0.481, 23.644], [-17.962, 3.22, 23.45], [-15.431, 2.045, 23.56], [-10.595, 4.829, 23.86], [-6.092, 1.703, 24.123], [-0.905, 4.937, 23.532]]}}, {"contact_face": "(110)", "contact_strains_percent": [-4.2, -4.2], "area_angstrom2": 41.8, "formula": "Au18Bi8Si49", "electron_barrier_eV": 0.84, "hole_barrier_eV": 0.28, "interface_energy_J_per_m2": 0.42, "k_mesh": [6, 4, 1], "largest_force_eV_per_angstrom": 0.094, "relaxation_settled": true, "thickest_mixed_layer_angstrom": 0.0, "contact_atoms": 26, "contact_atoms_over_3.6_angstrom_from_the_semiconductors": 16, "structure_from_the_learned_potential": {"lattice_angstrom": [[0.0, 5.44, 0.0], [-7.693, 0.0, 0.0], [-1.697, 1.619, 37.668]], "species": ["Au", "Bi", "Au", "Au", "Bi", "Au", "Au", "Au", "Si", "Si", "Si", "Si", "Si", "Si", "Si", "Si", "Si", "Si", "Si", "Si", "Si", "Si", "Si", "Si", "Si", "Si", "Si", "Si", "Si", "Si", "Si", "Si", "Si", "Si", "Si", "Si", "Si", "Si", "Si", "Si", "Si", "Si", "Si", "Si", "Si", "Si", "Si", "Si", "Si", "Si", "Si", "Si", "Si", "Si", "Si", "Si", "Si", "Au", "Au", "Au", "Bi", "Bi", "Au", "Au", "Au", "Au", "Bi", "Bi", "Au", "Au", "Au", "Au", "Bi", "Bi", "Au"], "cartesian_positions_angstrom": [[-1.978, 2.469, -14.84], [-5.771, 4.879, -14.267], [-7.196, 1.862, -13.394], [-4.299, 1.917, -13.403], [-1.918, 5.248, -13.424], [-1.874, 2.363, -11.84], [-7.42, 4.3, -11.763], [-4.01, 4.2, -11.639], [-5.773, 2.569, -11.521], [-1.904, 1.376, -9.673], [-0.009, 5.416, -9.649], [-3.821, 0.013, -9.624], [-5.774, 1.32, -9.538], [-1.915, 2.717, -7.723], [-3.831, 4.085, -7.704], [-0.0, 4.084, -7.707], [-5.765, 2.744, -7.671], [-5.765, 1.359, -5.767], [-1.92, 1.367, -5.782], [-3.839, 0.001, -5.772], [-0.001, 0.001, -5.775], [-3.846, 4.08, -3.846], [0.0, 4.08, -3.846], [-1.923, 2.72, -3.846], [-5.77, 2.72, -3.846], [-1.923, 1.36, -1.923], [-5.77, 1.36, -1.923], [0.0, 0.0, -1.923], [-3.846, 0.0, -1.923], [0.0, 4.08, 0.0], [-3.846, 4.08, 0.0], [-5.77, 2.72, 0.0], [-1.923, 2.72, 0.0], [-5.77, 1.36, 1.923], [-1.923, 1.36, 1.923], [-3.846, 0.0, 1.923], [0.0, 0.0, 1.923], [-3.846, 4.08, 3.846], [0.0, 4.08, 3.846], [-1.923, 2.72, 3.846], [-5.77, 2.72, 3.846], [-1.932, 1.359, 5.769], [-5.768, 1.359, 5.778], [-0.002, -0.001, 5.764], [-3.854, -0.007, 5.782], [-7.686, 4.056, 7.666], [-1.947, 2.73, 7.686], [-5.763, 2.698, 7.722], [-3.867, 4.096, 7.732], [-7.698, -0.003, 9.557], [-1.936, 1.33, 9.583], [-5.789, 1.379, 9.697], [-3.863, 5.409, 9.717], [-1.848, 2.651, 11.52], [-0.07, 4.201, 11.543], [-5.854, 2.773, 11.647], [-3.82, 3.989, 11.66], [-0.941, 0.665, 12.815], [-6.044, 1.482, 13.623], [-3.62, 5.278, 13.648], [-2.019, 2.517, 14.736], [-5.758, 4.202, 15.417], [-0.97, 5.03, 15.391], [-4.355, 1.456, 15.89], [-7.295, 1.714, 16.332], [-5.401, 5.375, 18.147], [-0.583, 4.092, 18.094], [-2.643, 1.414, 18.246], [-5.554, 2.681, 18.335], [-3.377, 3.905, 19.68], [-7.483, 1.151, 19.763], [-1.716, 2.38, 21.512], [-4.408, 0.963, 21.024], [-6.51, 3.699, 21.23], [-1.456, 5.095, 21.402]]}, "structure_relaxed_in_r2scan": {"lattice_angstrom": [[0.0, 5.44, 0.0], [-7.693, 0.0, 0.0], [-1.723, 1.583, 37.69]], "species": ["Au", "Bi", "Au", "Au", "Bi", "Au", "Au", "Au", "Si", "Si", "Si", "Si", "Si", "Si", "Si", "Si", "Si", "Si", "Si", "Si", "Si", "Si", "Si", "Si", "Si", "Si", "Si", "Si", "Si", "Si", "Si", "Si", "Si", "Si", "Si", "Si", "Si", "Si", "Si", "Si", "Si", "Si", "Si", "Si", "Si", "Si", "Si", "Si", "Si", "Si", "Si", "Si", "Si", "Si", "Si", "Si", "Si", "Au", "Au", "Au", "Bi", "Bi", "Au", "Au", "Au", "Au", "Bi", "Bi", "Au", "Au", "Au", "Au", "Bi", "Bi", "Au"], "cartesian_positions_angstrom": [[-1.958, 2.483, -14.85], [-5.854, 4.908, -14.192], [-7.227, 1.914, -13.427], [-4.312, 1.945, -13.391], [-1.942, 5.286, -13.359], [-1.925, 2.33, -11.815], [-7.53, 4.189, -11.704], [-4.01, 4.163, -11.592], [-5.801, 2.555, -11.512], [-1.884, 1.35, -9.657], [0.013, 5.414, -9.648], [-3.815, 0.026, -9.614], [-5.761, 1.311, -9.544], [-1.902, 2.715, -7.728], [-3.821, 4.083, -7.708], [0.01, 4.083, -7.708], [-5.755, 2.74, -7.679], [-5.757, 1.359, -5.772], [-1.911, 1.365, -5.786], [-3.831, -0.002, -5.776], [0.008, 0.001, -5.778], [-3.846, 4.08, -3.846], [0.0, 4.08, -3.846], [-1.923, 2.72, -3.846], [-5.77, 2.72, -3.846], [-1.923, 1.36, -1.923], [-5.77, 1.36, -1.923], [0.0, 0.0, -1.923], [-3.846, 0.0, -1.923], [0.0, 4.08, 0.0], [-3.846, 4.08, 0.0], [-5.77, 2.72, 0.0], [-1.923, 2.72, 0.0], [-5.77, 1.36, 1.923], [-1.923, 1.36, 1.923], [-3.846, 0.0, 1.923], [0.0, 0.0, 1.923], [-3.846, 4.08, 3.846], [0.0, 4.08, 3.846], [-1.923, 2.72, 3.846], [-5.77, 2.72, 3.846], [-1.937, 1.36, 5.772], [-5.774, 1.362, 5.784], [-0.006, -0.001, 5.767], [-3.86, -0.003, 5.782], [-7.693, 4.059, 7.674], [-1.958, 2.736, 7.69], [-5.771, 2.698, 7.733], [-3.878, 4.101, 7.734], [-7.707, -0.001, 9.568], [-1.95, 1.332, 9.582], [-5.802, 1.386, 9.712], [-3.878, 5.417, 9.712], [-1.872, 2.663, 11.52], [-0.082, 4.182, 11.539], [-5.863, 2.786, 11.655], [-3.831, 3.995, 11.649], [-0.941, 0.667, 12.773], [-6.079, 1.493, 13.631], [-3.624, 5.345, 13.597], [-1.982, 2.532, 14.726], [-5.68, 4.183, 15.402], [-0.903, 5.033, 15.36], [-4.343, 1.488, 15.849], [-7.34, 1.754, 16.36], [-5.337, 5.405, 18.09], [-0.55, 4.167, 18.096], [-2.642, 1.43, 18.236], [-5.588, 2.715, 18.355], [-3.349, 3.891, 19.638], [-7.448, 1.131, 19.744], [-1.718, 2.381, 21.481], [-4.371, 0.883, 21.038], [-6.5, 3.588, 21.327], [-1.422, 5.095, 21.413]]}}, {"contact_face": "(100)", "contact_strains_percent": [1.7, -4.2], "area_angstrom2": 62.8, "formula": "Au26Bi13Si84", "electron_barrier_eV": 0.77, "hole_barrier_eV": 0.35, "interface_energy_J_per_m2": 0.55, "k_mesh": [6, 2, 1], "largest_force_eV_per_angstrom": 0.078, "relaxation_settled": true, "thickest_mixed_layer_angstrom": 0.0, "contact_atoms": 39, "contact_atoms_over_3.6_angstrom_from_the_semiconductors": 25, "structure_from_the_learned_potential": {"lattice_angstrom": [[0.0, 5.44, 0.0], [-11.539, 0.0, 0.0], [-4.079, 0.673, 41.229]], "species": ["Au", "Au", "Au", "Au", "Bi", "Bi", "Au", "Au", "Bi", "Au", "Au", "Si", "Si", "Si", "Si", "Si", "Si", "Si", "Si", "Si", "Si", "Si", "Si", "Si", "Si", "Si", "Si", "Si", "Si", "Si", "Si", "Si", "Si", "Si", "Si", "Si", "Si", "Si", "Si", "Si", "Si", "Si", "Si", "Si", "Si", "Si", "Si", "Si", "Si", "Si", "Si", "Si", "Si", "Si", "Si", "Si", "Si", "Si", "Si", "Si", "Si", "Si", "Si", "Si", "Si", "Si", "Si", "Si", "Si", "Si", "Si", "Si", "Si", "Si", "Si", "Si", "Si", "Si", "Si", "Si", "Si", "Si", "Si", "Si", "Si", "Si", "Si", "Si", "Si", "Si", "Si", "Si", "Si", "Si", "Si", "Au", "Au", "Bi", "Au", "Au", "Au", "Bi", "Au", "Bi", "Bi", "Au", "Au", "Au", "Au", "Bi", "Bi", "Au", "Au", "Au", "Au", "Bi", "Bi", "Au", "Au", "Au", "Au", "Bi", "Bi"], "cartesian_positions_angstrom": [[-11.394, 0.582, -15.9], [-2.802, 0.185, -16.026], [-5.618, 0.196, -15.771], [-8.52, 0.134, -15.717], [-1.418, 3.017, -15.092], [-6.998, 3.024, -14.88], [-10.48, 4.337, -13.864], [-9.636, 1.626, -13.617], [-3.946, 0.517, -13.382], [-6.924, 0.678, -13.027], [-0.901, 0.809, -12.996], [-9.566, 2.931, -11.633], [-3.869, 3.844, -11.644], [-1.818, 2.611, -11.599], [-5.894, 2.562, -11.596], [-0.067, 4.222, -11.593], [-7.58, 4.242, -11.567], [-3.84, 5.34, -9.709], [-9.594, 1.451, -9.704], [-1.938, 1.345, -9.613], [-11.514, 0.066, -9.624], [-5.743, 1.328, -9.6], [-7.691, 0.031, -9.58], [-9.612, 2.727, -7.713], [-1.928, 2.725, -7.7], [-5.75, 2.725, -7.698], [-11.528, 4.091, -7.721], [-3.838, 4.089, -7.706], [-7.691, 4.08, -7.686], [-1.915, 1.365, -5.774], [-9.615, 1.362, -5.784], [-5.766, 1.364, -5.772], [0.002, -0.004, -5.778], [-7.69, 0.001, -5.765], [-3.842, 0.006, -5.775], [0.0, 4.08, -3.846], [-7.693, 4.08, -3.846], [-3.846, 4.08, -3.846], [-9.616, 2.72, -3.846], [-5.77, 2.72, -3.846], [-1.923, 2.72, -3.846], [-9.616, 1.36, -1.923], [-5.77, 1.36, -1.923], [-1.923, 1.36, -1.923], [-7.693, 0.0, -1.923], [-3.846, 0.0, -1.923], [0.0, 0.0, -1.923], [-7.693, 4.08, 0.0], [-3.846, 4.08, 0.0], [0.0, 4.08, 0.0], [-5.77, 2.72, 0.0], [-1.923, 2.72, 0.0], [-9.616, 2.72, 0.0], [-5.77, 1.36, 1.923], [-1.923, 1.36, 1.923], [-9.616, 1.36, 1.923], [-3.846, 0.0, 1.923], [0.0, 0.0, 1.923], [-7.693, 0.0, 1.923], [-3.846, 4.08, 3.846], [0.0, 4.08, 3.846], [-7.693, 4.08, 3.846], [-1.923, 2.72, 3.846], [-9.616, 2.72, 3.846], [-5.77, 2.72, 3.846], [-1.928, 1.36, 5.775], [-9.62, 1.354, 5.76], [-5.77, 1.361, 5.776], [-0.008, -0.004, 5.776], [-7.694, -0.002, 5.772], [-3.85, -0.002, 5.774], [-9.624, 2.717, 7.675], [-7.695, 4.075, 7.694], [-1.934, 2.707, 7.71], [-0.013, 4.072, 7.7], [-3.849, 4.081, 7.701], [-5.77, 2.715, 7.708], [-9.637, 1.342, 9.578], [-7.697, 0.002, 9.616], [-1.927, 1.361, 9.653], [-0.017, 5.425, 9.632], [-5.771, 1.353, 9.641], [-3.852, 5.424, 9.64], [-9.634, 2.718, 11.47], [-7.71, 4.044, 11.512], [-1.913, 2.732, 11.59], [-3.866, 4.04, 11.56], [-5.803, 2.681, 11.596], [-11.531, 4.115, 11.602], [-9.574, 1.418, 13.405], [-1.937, 1.356, 13.508], [-3.855, 5.441, 13.438], [-7.797, 5.303, 13.492], [-5.849, 1.248, 13.502], [-11.512, 0.066, 13.547], [-8.72, 3.156, 14.85], [-4.306, 4.351, 15.495], [-2.105, 2.709, 15.896], [-11.333, 4.406, 15.648], [-5.947, 2.137, 15.744], [-7.051, 5.006, 15.914], [-9.363, 0.966, 16.786], [-3.939, 0.929, 17.425], [-5.591, 3.797, 18.182], [-11.03, 3.587, 18.31], [-8.162, 2.228, 19.249], [-2.29, 2.199, 19.274], [-8.348, 4.961, 19.136], [-2.136, 4.938, 19.01], [-5.296, 1.054, 20.238], [-11.15, 0.911, 20.326], [-3.942, 3.754, 21.057], [-9.682, 3.515, 21.403], [-6.829, 3.842, 21.279], [-1.103, 3.661, 21.385], [-2.476, 0.975, 22.252], [-8.16, 0.944, 22.196], [-5.111, 4.995, 23.324], [-11.11, 5.22, 23.167], [-5.455, 2.285, 23.151], [-11.253, 2.478, 23.591], [-2.463, 3.749, 24.546], [-8.398, 3.68, 24.373]]}, "structure_relaxed_in_r2scan": {"lattice_angstrom": [[0.0, 5.44, 0.0], [-11.539, 0.0, 0.0], [-4.047, 0.662, 41.191]], "species": ["Au", "Au", "Au", "Au", "Bi", "Bi", "Au", "Au", "Bi", "Au", "Au", "Si", "Si", "Si", "Si", "Si", "Si", "Si", "Si", "Si", "Si", "Si", "Si", "Si", "Si", "Si", "Si", "Si", "Si", "Si", "Si", "Si", "Si", "Si", "Si", "Si", "Si", "Si", "Si", "Si", "Si", "Si", "Si", "Si", "Si", "Si", "Si", "Si", "Si", "Si", "Si", "Si", "Si", "Si", "Si", "Si", "Si", "Si", "Si", "Si", "Si", "Si", "Si", "Si", "Si", "Si", "Si", "Si", "Si", "Si", "Si", "Si", "Si", "Si", "Si", "Si", "Si", "Si", "Si", "Si", "Si", "Si", "Si", "Si", "Si", "Si", "Si", "Si", "Si", "Si", "Si", "Si", "Si", "Si", "Si", "Au", "Au", "Bi", "Au", "Au", "Au", "Bi", "Au", "Bi", "Bi", "Au", "Au", "Au", "Au", "Bi", "Bi", "Au", "Au", "Au", "Au", "Bi", "Bi", "Au", "Au", "Au", "Au", "Bi", "Bi"], "cartesian_positions_angstrom": [[-11.409, 0.645, -15.927], [-2.764, 0.266, -15.946], [-5.634, 0.186, -15.759], [-8.556, 0.172, -15.738], [-1.445, 3.018, -14.998], [-7.023, 3.087, -14.805], [-10.502, 4.366, -13.886], [-9.659, 1.634, -13.613], [-3.995, 0.531, -13.342], [-6.974, 0.629, -13.023], [-0.91, 0.779, -12.947], [-9.569, 2.915, -11.608], [-3.873, 3.833, -11.629], [-1.817, 2.62, -11.602], [-5.884, 2.541, -11.589], [-0.048, 4.198, -11.581], [-7.589, 4.204, -11.559], [-3.833, 5.338, -9.697], [-9.585, 1.428, -9.694], [-1.938, 1.338, -9.617], [-11.511, 0.06, -9.62], [-5.734, 1.308, -9.592], [-7.68, 0.013, -9.577], [-9.608, 2.719, -7.715], [-1.924, 2.72, -7.705], [-5.746, 2.718, -7.698], [-11.525, 4.084, -7.722], [-3.834, 4.082, -7.7], [-7.688, 4.07, -7.684], [-1.913, 1.364, -5.774], [-9.614, 1.357, -5.783], [-5.764, 1.362, -5.771], [0.005, -0.008, -5.781], [-7.687, -0.002, -5.767], [-3.839, 0.006, -5.776], [0.0, 4.08, -3.846], [-7.693, 4.08, -3.846], [-3.846, 4.08, -3.846], [-9.616, 2.72, -3.846], [-5.77, 2.72, -3.846], [-1.923, 2.72, -3.846], [-9.616, 1.36, -1.923], [-5.77, 1.36, -1.923], [-1.923, 1.36, -1.923], [-7.693, 0.0, -1.923], [-3.846, 0.0, -1.923], [0.0, 0.0, -1.923], [-7.693, 4.08, 0.0], [-3.846, 4.08, 0.0], [0.0, 4.08, 0.0], [-5.77, 2.72, 0.0], [-1.923, 2.72, 0.0], [-9.616, 2.72, 0.0], [-5.77, 1.36, 1.923], [-1.923, 1.36, 1.923], [-9.616, 1.36, 1.923], [-3.846, 0.0, 1.923], [0.0, 0.0, 1.923], [-7.693, 0.0, 1.923], [-3.846, 4.08, 3.846], [0.0, 4.08, 3.846], [-7.693, 4.08, 3.846], [-1.923, 2.72, 3.846], [-9.616, 2.72, 3.846], [-5.77, 2.72, 3.846], [-1.927, 1.359, 5.776], [-9.619, 1.354, 5.762], [-5.768, 1.361, 5.779], [-0.006, -0.006, 5.778], [-7.691, -0.003, 5.772], [-3.847, -0.004, 5.776], [-9.622, 2.715, 7.678], [-7.692, 4.073, 7.695], [-1.932, 2.705, 7.712], [-0.012, 4.068, 7.704], [-3.845, 4.08, 7.707], [-5.766, 2.716, 7.714], [-9.635, 1.334, 9.577], [-7.692, -0.001, 9.614], [-1.921, 1.356, 9.653], [-0.013, 5.42, 9.636], [-5.767, 1.347, 9.643], [-3.846, 5.426, 9.647], [-9.631, 2.711, 11.466], [-7.705, 4.036, 11.499], [-1.904, 2.728, 11.585], [-3.856, 4.038, 11.569], [-5.792, 2.685, 11.589], [-11.523, 4.113, 11.606], [-9.562, 1.406, 13.398], [-1.922, 1.344, 13.498], [-3.848, 5.449, 13.436], [-7.797, 5.305, 13.468], [-5.852, 1.24, 13.486], [-11.496, 0.067, 13.546], [-8.745, 3.155, 14.831], [-4.268, 4.357, 15.509], [-2.056, 2.759, 15.841], [-11.274, 4.41, 15.652], [-5.963, 2.159, 15.702], [-7.014, 4.983, 15.861], [-9.322, 0.967, 16.776], [-3.915, 1.011, 17.383], [-5.656, 3.86, 18.181], [-11.104, 3.596, 18.374], [-8.116, 2.218, 19.242], [-2.328, 2.228, 19.303], [-8.438, 4.95, 19.153], [-2.205, 4.957, 19.047], [-5.311, 1.071, 20.187], [-11.098, 0.94, 20.31], [-3.956, 3.81, 21.108], [-9.686, 3.508, 21.398], [-6.839, 3.895, 21.279], [-1.125, 3.644, 21.433], [-2.486, 0.948, 22.232], [-8.189, 0.918, 22.282], [-5.142, 4.897, 23.432], [-11.123, 5.266, 23.142], [-5.455, 2.181, 23.023], [-11.203, 2.524, 23.625], [-2.462, 3.744, 24.509], [-8.358, 3.716, 24.412]]}}], "run_times": ["structure search with the learned potential PET-MAD, 3 runs (75 to 225 atoms): 367 to 1,018 s each on 16 vCPUs (AMD EPYC).", "r²SCAN relaxation in our DFT code (225 atoms): 515 s on 60 vCPUs (AMD EPYC).", "r²SCAN single point in our DFT code (225 atoms): 833 s on 60 vCPUs (Intel Xeon).", "r²SCAN relaxation in our DFT code, 2 runs (75 to 123 atoms): 197 to 446 s each on 16 vCPUs (Intel Xeon).", "r²SCAN single point in our DFT code, 2 runs (75 to 123 atoms): 99 to 297 s each on 16 vCPUs (Intel Xeon)."]}